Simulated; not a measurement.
{"formula": "NbVCo2Si2", "space_group": "Pm", "property": "refractive index and optical absorption", "method": {"name": "r²SCAN by independent particles, moved to HSE06's gap, without excitons, local fields, phonons or spin–orbit coupling", "program": "dft", "known_error": "In our tests on 54 crystals with direct gaps over 1.2 eV, it missed the refractive index measured below the gap by 3% on average, while Abbe numbers were about a quarter too high, and absorption near the edge was often only half the measured."}, "notes": ["The onsets share the error of HSE06's gap. In our tests on eight compounds of Cr, Fe, Co or Ni without moments, HSE06's gap was always wider than the measured one, by 0.5 to 2.3 eV, about as much as it lay above plain r²SCAN's.", "Coordinates of k are in the reciprocal axes of the conventional cell.", "The remaining notes are on the crystal's structure and ground state.", "r²SCAN puts the magnetic metals Cr, Fe and Co too low in energy beside many of their compounds, so one that has been made can seem unstable, most of all where that element is among its competing phases.", "In an intermetallic compound, boride, carbide or silicide of a transition metal, the gap in r²SCAN can be too wide as well as too narrow."], "caution": "Some of these results are doubtful; see the notes after them.", "values": {"refractive_index_at_long_wavelengths": 4.38, "electronic_permittivity": 19.2, "refractive_index_at_589_nm": 5.85, "refractive_index_at_589_nm_by_polarisation": {"nearly perpendicular to the ab plane": 5.78, "at 7° from a": 5.87, "along b": 5.9}, "birefringence_at_long_wavelengths": 0.015, "birefringence_at_589_nm": 0.12, "abbe_number": null, "onset_of_direct_absorption_at_1_per_μm_eV": 1.91, "onset_above_band_gap_eV": 0.46, "onset_of_direct_absorption_at_10_per_μm_eV": 2.25, "direct_absorption_at_589_nm_per_μm": 4.2, "efficiency_of_an_ideal_solar_cell_0.5_μm_thick_by_direct_absorption_percent": 18.9}, "structure": {"cell": {"a": 7.775, "b": 3.885, "c": 11.655, "beta": 109.44}, "sites": [["Nb", "1a", 0, 0, 0], ["Nb", "1a", 0.2495, 0, 0.4973], ["Nb", "1a", 0.5023, 0, 0.0011], ["Nb", "1b", 0.124, 0.5, 0.7471], ["V", "1a", 0.7495, 0, 0.4987], ["V", "1b", 0.3763, 0.5, 0.2513], ["V", "1b", 0.6264, 0.5, 0.7485], ["V", "1b", 0.8758, 0.5, 0.2504], ["Co", "1a", 0.0528, 0, 0.6186], ["Co", "1a", 0.3169, 0, 0.1307], ["Co", "1a", 0.5682, 0, 0.6245], ["Co", "1a", 0.8156, 0, 0.1315], ["Co", "1b", 0.1857, 0.5, 0.3686], ["Co", "1b", 0.4434, 0.5, 0.8713], ["Co", "1b", 0.6866, 0.5, 0.3747], ["Co", "1b", 0.9301, 0.5, 0.8716], ["Si", "1a", 0.1255, 0, 0.2493], ["Si", "1a", 0.3822, 0, 0.7476], ["Si", "1a", 0.6277, 0, 0.2549], ["Si", "1a", 0.868, 0, 0.7458], ["Si", "1b", 0.2527, 0.5, 0.0034], ["Si", "1b", 0.5067, 0.5, 0.4992], ["Si", "1b", 0.7517, 0.5, 0.0021], ["Si", "1b", 0.991, 0.5, 0.4936]], "relaxed_in": "r²SCAN", "starting_structure": "a calculated one from the Open Quantum Materials Database"}, "ground_state": {"method": "r²SCAN", "program": "dft", "energy_above_hull_meV_per_atom": 56, "magnetic_order": "none"}, "notes_on_the_results": {"notes": ["Every transition is moved up by 0.66 eV, which makes the least direct gap 1.51 eV, as in HSE06. The band gap in HSE06 is 1.45 eV, and without phonons nothing is absorbed between the two.", "The transition across r²SCAN's least direct gap, at the zone-boundary point k = (0, 0.5, 0.5), is forbidden or nearly so: its Kane energy 2|p|²/m is under 0.01 eV. The first transition at that point whose mean Kane energy is 1 eV or more lies 0.51 eV higher.", "Direct absorption that is under 1 per μm, but can still matter in a thick piece, begins at the least direct gap of 1.51 eV.", "The polarisations' onsets lie close together: their spread, from where one reaches 1 per μm to where all do, is 0.06 eV.", "Up to 9 eV, the mean ε₂, smoothed by 0.1 eV, has a peak of 43 at 3.1 eV.", "Light of 589 nm lies above the direct gap, so the index there is the real part of a complex one, which we haven't tested and which can change fast with the wavelength. The mean index rises by 1.6319 from 656 to 486 nm, for an Abbe number of 3.0, which doesn't count, since the crystal absorbs at or near those wavelengths.", "Sunlight (AM1.5G) offers 30.7 mA/cm² above the band gap of 1.45 eV, of which a film 500 nm thick on a mirror, with no reflection at its front, absorbs 18.0 by direct transitions. With only the radiative loss of a perfect absorber with that gap, a film's efficiency would be 18.9%."]}, "run_times": {"this_property": ["HSE06 single point with band energies (24 atoms, 48 k-points, bands at 6 k-points): 2.8 min on 16 vCPUs (Intel Xeon).", "r²SCAN single point with independent-particle optics (24 atoms, 120 k-points, 60-point k-mesh for the optics, 288 bands, k·p interpolation between the k-points): 3.9 min on 16 vCPUs (Intel Xeon).", "r²SCAN single point with independent-particle optics (24 atoms, 120 k-points, 1 k-point for the optics, 111 empty bands): 2.4 min on 16 vCPUs (Intel Xeon).", "Together these used 2.4 vCPU-hours."]}}